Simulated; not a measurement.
{"formula": "Sr2Ta2O7", "space_group": "Cmcm", "property": "surface energy and band edges", "of": {"face": "(1 1 0)", "termination": "half a plane of O, with Ta at 0.21 Å, 2 O at 0.39 Å, Ta at 0.63 Å, 2 O at 0.81 Å and Sr at 1.12 Å beneath it as cut"}, "method": {"name": "r²SCAN on a slab, with HSE06 for the band edges that are marked so", "program": "dft", "known_error": "In our tests on ten faces, ionisation energies were on average 0.4 eV off in HSE06 and 0.8 in r²SCAN, and up to 1.1 and 1.7 too low (MgO), and seven faces' affinities 0.3 and 0.4 eV off on average, and up to 0.9 and 1.2; the surface energy is untested."}, "notes": ["The cut leaves half of one plane on each side, and a face that ends in a whole plane can have very different values.", "The cut breaks 15.3 Sr–O (2.49 to 2.84 Å) and 7.6 Ta–O (1.99 to 2.07 Å) bonds per nm², for the two new faces together.", "The slab is bare and stoichiometric. A learned potential (PET-OMat) chose its cut and starting positions, from which r²SCAN relaxed it, with its middle held. A reconstruction may have been missed.", "The values leave out spin–orbit coupling.", "The remaining notes are on the crystal's structure and ground state.", "In a wide-gap oxide of Ti, V, Nb, Ta, Mo or W, the gap in r²SCAN is typically 0 to 15% below the measured edge of absorption, by our tests."], "caution": "Some of these results are doubtful; see the notes after them.", "values": {"surface_energy_J_per_m2": 1.17, "ionisation_energy_eV": 6.11, "electron_affinity_eV": 2.63, "ionisation_energy_hse06_eV": 6.82, "electron_affinity_hse06_eV": 2.35, "gap_at_face_eV": 3.48, "tensile_surface_stress_averaged_over_directions_N_per_m": 1.2, "outer_atoms_move_out_from_slab_middle_A": {"O": 0.37}}, "structure": {"cell": {"a": 3.958, "b": 27.316, "c": 5.702}, "sites": [["Sr", "4c", 0, 0.2865, 0.25], ["Sr", "4c", 0, 0.5533, 0.25], ["Ta", "4c", 0, 0.1597, 0.25], ["Ta", "4c", 0, 0.945, 0.25], ["O", "4a", 0, 0, 0], ["O", "4c", 0, 0.453, 0.25], ["O", "4c", 0, 0.6493, 0.25], ["O", "8f", 0, 0.0992, 0.008], ["O", "8f", 0, 0.2063, 0.0119]], "relaxed_in": "r²SCAN", "starting_structure": "a calculated one from the Materials Project", "slab": {"atoms": 110, "thickness_A": 19.6, "surface_cell": {"a": 5.7, "b": 13.8, "gamma": 90.0}}}, "ground_state": {"method": "r²SCAN", "program": "dft", "energy_above_hull_meV_per_atom": 0, "magnetic_order": "none"}, "notes_on_the_results": {"notes": ["Relaxing moves O atoms by up to 1.5 Å, so the values are of a face that has rearranged, and may no longer end as it was cut.", "Another cut of this face gives 1.26 J/m²."]}, "run_times": {"this_property": ["The learned potential PET-OMat, first guess at the structure, which DFT may not use (22 atoms): 11 s on 4 vCPUs (AMD EPYC).", "The learned potential PET-OMat, screening and relaxations of candidate slabs, 5 runs: from 9 s (at most 128 atoms) to 10 min (at most 128 atoms, 12 faces) on 16 vCPUs, summing to 25 min.", "r²SCAN relaxation in a fixed cell, 8 runs (cell with vacuum): from 30 s (22 atoms, 15 k-points, 4 steps) to 40 min (198 atoms, 3 k-points, 11 steps) on 16 vCPUs, summing to 99 min.", "r²SCAN single point, 4 runs (22 atoms): from 20 s (48 k-points) to 39 s (24 k-points, cell with vacuum) on 4 vCPUs (AMD EPYC), summing to 1.8 min.", "r²SCAN single point, 11 runs: from 11 s (22 atoms, 52 k-points) to 6.1 min (198 atoms, 4 k-points, cell with vacuum) on 16 vCPUs (AMD EPYC), summing to 20 min.", "r²SCAN single point with band energies, 4 runs (cell with vacuum): from 1.7 min (44 atoms, 24 k-points, bands at 33 k-points) to 25 min (198 atoms, 4 k-points, bands at 13 k-points) on 16 vCPUs (AMD EPYC), summing to 45 min.", "r²SCAN single point with band energies (22 atoms, 36 k-points, bands at 1 k-point): 13 s on 4 vCPUs (AMD EPYC).", "HSE06 single point with band energies (22 atoms, 36 k-points, bands at 4 k-points): 2.1 min on 16 vCPUs (AMD EPYC).", "HSE06 single point, 3 runs (cell with vacuum): from 1.8 min (22 atoms, 12 k-points) to 32 min (66 atoms, 3 k-points) on 16 vCPUs (AMD EPYC), summing to 62 min.", "HSE06 single point (132 atoms, 3 k-points, cell with vacuum): 2.5 h on 32 vCPUs (Intel Xeon).", "Together these used 147 vCPU-hours.", "These runs were for 4 cuts of its faces together."]}}